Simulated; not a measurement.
{"formula": "BaEu6H2Si3B6O26", "space_group": "P6mm", "property": "piezoelectric response", "method": {"name": "r²SCAN, from the Berry phases and stresses of strained cells, the Born charges and the vibrations at Γ, at 0 K", "program": "dft", "known_error": "In our tests of r²SCAN on three crystals like wurtzite, d₃₃ was 2 to 20% from the measured one, and a soft crystal's coefficients, or those whose electrons' and atoms' parts largely cancel, can be much further off; none of those tests was on a magnet."}, "notes": ["The remaining notes are on the crystal's structure and ground state.", "r²SCAN puts Eu's filled 4f levels too high, which narrows the gap of a compound of divalent Eu or closes it, and its volume can be 5% too small. It also binds trivalent Eu too weakly, by about 0.6 eV for each Eu atom beyond its usual error, in our test against measurement.", "Beside the open 4f shell of trivalent Ce, Eu or Yb, the gap in r²SCAN usually opens at the 4f levels, and was 4 to 8 times too narrow in our tests on five oxides.", "r²SCAN can choose the wrong magnetic order, or give one to a crystal that really has none."], "caution": "The crystal's structure or ground state is in some doubt; see the notes after the results.", "values": {"largest_longitudinal_e_C_per_m2": null, "largest_longitudinal_d_pC_per_N": null, "largest_shear_d_pC_per_N": null, "size_of_hydrostatic_d_pC_per_N": null, "largest_longitudinal_g_mV_m_per_N": null, "largest_thickness_coupling_k2_percent": null, "largest_shear_thickness_coupling_k2_percent": null, "largest_clamped_film_e31f_C_per_m2": null, "largest_harvesting_figure_GPa": null, "e_C_per_m2": null, "d_pC_per_N": null}, "structure": {"cell": {"a": 10.789, "c": 4.747}, "sites": [["Ba", "1a", 0, 0, 0.0089], ["Eu", "6e", 0.2156, 0.7844, 0.0136], ["H", "2b", "1/3", "2/3", 0.4401], ["Si", "3c", 0.5, 0, 0.5693], ["B", "6d", 0.2501, 0, 0.4991], ["O", "2b", "1/3", "2/3", 0.2354], ["O", "6d", 0.2614, 0, 0.7959], ["O", "6d", 0.3797, 0, 0.3523], ["O", "6e", 0.1262, 0.8738, 0.378], ["O", "6e", 0.4281, 0.5719, 0.7596]], "relaxed_in": "r²SCAN", "starting_structure": "a measured one from the Crystallography Open Database"}, "ground_state": {"method": "r²SCAN", "program": "dft", "energy_above_hull_meV_per_atom": 0, "magnetic_order": "ferromagnetic", "kind_of_order_is_decided_in_this_method": false}, "notes_on_the_results": {"notes": ["No reliable coefficients were found. A vibration at Γ is imaginary, at 48i cm⁻¹, so in r²SCAN the crystal would distort, unless zero-point motion or heat holds it. The response to a strain is given only at a minimum. That vibration's kinetic energy is 64% O and 31% Eu. Moving the atoms along the vibration at 48i cm⁻¹ would lower the space group to P3m1.", "The remaining notes are on the crystal's structure and ground state.", "Its Eu has a moment of about 6 μB, which marks it as trivalent, or nearly so. The real trivalent ion has no moment in its ground state, since its orbital moment, which is left out here, cancels its spin. r²SCAN also puts its one empty majority-spin 4f level at or just above the Fermi level, which closes any real gap or makes it far too narrow.", "The magnetic order is undecided, since the lowest states are too close to rank with confidence.", "The gap depends on the order: in r²SCAN and on the same k-points, another state, with opposed spins and no net moment, has a gap that is 0.07 eV wider."]}, "run_times": {"this_property": ["r²SCAN finite-difference Γ-point phonons with their ground state (44 atoms, 128 k-points, spin-polarised): 2.3 h on 16 vCPUs (Intel Xeon).", "r²SCAN single point with Berry-phase polarisation, 35 runs (44 atoms, 128 k-points, spin-polarised): 24 s to 7.1 min each on 16 vCPUs, summing to 1.9 h.", "HSE06 single point (44 atoms, 20 k-points, spin-polarised): 4.7 min on 16 vCPUs (Intel Xeon).", "HSE06 DFPT permittivity and Born charges with their ground state (44 atoms, 20 k-points, further k-points of its own for the field's response, spin-polarised): 20 min on 32 vCPUs (Intel Xeon).", "Together these used 79 vCPU-hours."]}}